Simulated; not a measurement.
{"material": "amorphous Al₁O₀.₃₃N₀.₇₈ on monolayer MoS₂", "family": "amorphous insulators on monolayer channels", "design": {"channel": "MoS2", "host": "Al", "guest": null, "share": 0.3, "nitrogen": 0.7}, "what": "one periodic stack of amorphous Al₁O₀.₃₃N₀.₇₈ and monolayer MoS₂, with two interfaces", "formula": "Al72Mo12H8N58O25S24", "method": "A stack is periodic, with one perfect trigonal prismatic sheet of 12 formula units between the two faces of a film of the insulator. The film was melted and quenched alone by the learned potential PET-MAD, with every mass set to 25 u, and four hydrogens on each face, which extra anions balance (two H₂O in an oxide). Restraints kept it within 21 Å, the anions apart, and each hydrogen on an anion near its face. That potential, with D3's dispersion, laid the sheet on the film and set the stack's height. Then r²SCAN+rVV10 relaxed its atoms for up to about eight steps at Γ, and r²SCAN at one other k-point lined up the sheet and the film's middle by the potentials at their atoms. The insulator's edges are medians over 6 cells of the glass alone, which PET-MAD quenched and r²SCAN relaxed. They are from PBE0 with 1/ε∞ of exact exchange, in one snapshot of PET-MAD's zero-point and 300 K vibrations. The sheet is cut from the 2H crystal, as r²SCAN+rVV10 relaxes that. Its edges are the free sheet's in HSE06, each moved as spin–orbit coupling moves r²SCAN's. The code is our DFT code, but for the crystal, the spin–orbit shifts and the glass's ε∞, which are VASP's.", "check_against_measurements": {"summary": "This method failed its check, against 20 barriers for holes by photoemission on MoS₂ and WS₂ of one or more layers. A change of insulator was 1.31 eV off (root mean square), where 0.5 was allowed and predicting no change gives 1.28. The values were 1.0 eV off, and the worst, one each of TiO₂ and ZnO, 2.5 eV. Three changes of channel on silica were 0.95 eV off, against 0.57. Six conduction edges by internal photoemission were from 0.4 eV too low to 1.4 eV too high. These figures are from before hydrogen was tethered to the anions in the melt. The channel's gap, which the barrier for electrons subtracts, is unchecked, as are the density, the permittivity and the bonds.", "properties": {}}, "caveats": ["The barriers rest on the dipoles of the film's faces, which the potential and the assumed amount of hydrogen set, and the standard errors leave that out. The potential feels no long-range field, and nothing keeps a film unpolarised. So a stack's barriers are for the film's middle, between faces whose own can differ by 2 eV. An insulator that is grown on a sheet may meet it quite differently, and its screening of the sheet's gap isn't included.", "A stack has a gap if r²SCAN gives it over 0.3 eV at its one k-point. The others are averaged in, and the mean is unsound if they are the majority.", "By our own rule, a cell is partly crystallised if its cations' strongest Bragg peak is over half a perfect crystal's. Glassy ones have 0.15 to 0.4 of it, and some lie between.", "The hybrid's gaps of these glasses can miss those of real films by about 2 eV either way. Silica's is 9.9 eV against a measured 8.9 (Afanas'ev and Stesmans, 2000).", "The quick quench leaves defects in some films, such as molecules of water, or silicon with under four anions."], "this_stack": {"electron_barrier_ev": 1.295, "hole_barrier_ev": 0.982, "r2scan_gap_at_one_k_point_ev": 1.072}, "mean_of_all_stacks": {"electron_barrier_ev": 1.55, "hole_barrier_ev": 0.725, "percent_with_a_gap": 93.75}, "partly_crystallised": false, "strongest_bragg_peak_of_the_cations": 0.208, "closest_pair_across_without_hydrogen": {"atoms": "S–Al", "angstrom": 2.44}, "hydrogens_on_no_anion": 0, "oxygens_with_two_or_more_hydrogens": 0, "quench_ps": 14.1, "structure_from_learned_potential": {"lattice_angstrom": [[11.0, 0.0, 0.0], [-5.5, 9.526, 0.0], [0.0, 0.0, 26.232]], "sites_fractional": [["Mo", 0.122, 0.6037, 0.051], ["S", 0.7936, 0.2714, 0.9931], ["S", 0.7913, 0.2755, 0.1101], ["Mo", 0.291, 0.9415, 0.0525], ["S", 0.9578, 0.607, 0.991], ["S", 0.9543, 0.6032, 0.11], ["Mo", 0.1243, 0.1066, 0.052], ["S", 0.7905, 0.7723, 0.9931], ["S", 0.7906, 0.773, 0.1111], ["Mo", 0.2902, 0.4393, 0.0508], ["S", 0.9591, 0.1069, 0.9928], ["S", 0.9576, 0.1071, 0.1112], ["Mo", 0.4599, 0.7739, 0.0516], ["S", 0.1238, 0.4392, 0.991], ["S", 0.1224, 0.4374, 0.1097], ["Mo", 0.4556, 0.2728, 0.0513], ["S", 0.1245, 0.9399, 0.9926], ["S", 0.1226, 0.9391, 0.1113], ["Mo", 0.6232, 0.6075, 0.0513], ["S", 0.289, 0.2713, 0.9919], ["S", 0.2909, 0.2743, 0.1109], ["Mo", 0.791, 0.9403, 0.0517], ["S", 0.458, 0.6085, 0.9916], ["S", 0.458, 0.6065, 0.1101], ["Mo", 0.6242, 0.1059, 0.0515], ["S", 0.2922, 0.7749, 0.9931], ["S", 0.2911, 0.7715, 0.1096], ["Mo", 0.7895, 0.4402, 0.0497], ["S", 0.4564, 0.1053, 0.9931], ["S", 0.4592, 0.109, 0.1108], ["Mo", 0.9571, 0.7719, 0.0515], ["S", 0.6182, 0.442, 0.9913], ["S", 0.6241, 0.4406, 0.1098], ["Mo", 0.9584, 0.2723, 0.0512], ["S", 0.625, 0.9402, 0.9921], ["S", 0.6247, 0.941, 0.1111], ["N", 0.2477, 0.5375, 0.2009], ["N", 0.4343, 0.3651, 0.8468], ["Al", 0.2614, 0.7081, 0.2023], ["O", 0.5021, 0.826, 0.3312], ["Al", 0.0009, 0.6682, 0.3759], ["Al", 0.4054, 0.6127, 0.5254], ["N", 0.9944, 0.2376, 0.3496], ["Al", 0.1212, 0.9109, 0.3319], ["Al", 0.9969, 0.774, 0.4862], ["O", 0.3086, 0.5185, 0.6942], ["Al", 0.0165, 0.0556, 0.5029], ["Al", 0.8986, 0.3358, 0.3257], ["Al", 0.5489, 0.4046, 0.512], ["Al", 0.096, 0.386, 0.4828], ["N", 0.6845, 0.3704, 0.4855], ["Al", 0.7728, 0.9518, 0.6068], ["Al", 0.2239, 0.6565, 0.4466], ["Al", 0.8506, 0.762, 0.8557], ["N", 0.3946, 0.5329, 0.5892], ["Al", 0.299, 0.1721, 0.8315], ["N", 0.391, 0.8439, 0.4429], ["Al", 0.9562, 0.7946, 0.5797], ["O", 0.3891, 0.8345, 0.2388], ["Al", 0.785, 0.4256, 0.8477], ["Al", 0.4591, 0.8963, 0.5109], ["Al", 0.2484, 0.5238, 0.6304], ["Al", 0.9138, 0.1467, 0.4122], ["Al", 0.1866, 0.1383, 0.2422], ["N", 0.5946, 0.0831, 0.5176], ["Al", 0.1701, 0.4888, 0.7403], ["Al", 0.9582, 0.9012, 0.6743], ["N", 0.8137, 0.8478, 0.7944], ["N", 0.9956, 0.4476, 0.2737], ["N", 0.8541, 0.5068, 0.6416], ["Al", 0.7381, 0.8312, 0.5193], ["Al", 0.3561, 0.8497, 0.3016], ["Al", 0.584, 0.4293, 0.8912], ["N", 0.6214, 0.968, 0.6206], ["Al", 0.9818, 0.6331, 0.7777], ["Al", 0.9752, 0.2188, 0.6804], ["N", 0.3547, 0.0484, 0.8647], ["O", 0.8716, 0.1574, 0.8029], ["Al", 0.1833, 0.3794, 0.362], ["O", 0.7899, 0.749, 0.6926], ["O", 0.0781, 0.9966, 0.7242], ["Al", 0.4963, 0.8628, 0.7957], ["N", 0.1877, 0.6585, 0.6243], ["O", 0.7277, 0.1515, 0.3249], ["Al", 0.7884, 0.9797, 0.8367], ["Al", 0.9796, 0.1106, 0.2927], ["N", 0.7631, 0.7809, 0.5864], ["N", 0.4007, 0.2504, 0.5622], ["Al", 0.6023, 0.5993, 0.6004], ["N", 0.198, 0.4785, 0.4236], ["N", 0.037, 0.0793, 0.4327], ["N", 0.041, 0.8028, 0.817], ["Al", 0.2255, 0.856, 0.8407], ["O", 0.2375, 0.0121, 0.3802], ["N", 0.7935, 0.9374, 0.2897], ["N", 0.3203, 0.3241, 0.388], ["N", 0.8411, 0.9054, 0.889], ["Al", 0.2596, 0.1096, 0.7103], ["Al", 0.7477, 0.1893, 0.7631], ["Al", 0.4394, 0.3769, 0.3286], ["Al", 0.0681, 0.248, 0.7989], ["N", 0.5286, 0.5053, 0.7577], ["N", 0.1527, 0.7576, 0.3219], ["N", 0.5796, 0.0137, 0.7436], ["N", 0.6497, 0.2954, 0.8966], ["N", 0.5797, 0.3151, 0.3094], ["N", 0.3434, 0.094, 0.4677], ["Al", 0.5325, 0.3428, 0.7838], ["Al", 0.3762, 0.4805, 0.4289], ["N", 0.0855, 0.9469, 0.5343], ["O", 0.4884, 0.6541, 0.4052], ["Al", 0.1358, 0.6539, 0.5573], ["N", 0.5783, 0.4829, 0.6545], ["Al", 0.4824, 0.2916, 0.6286], ["N", 0.6097, 0.986, 0.8492], ["N", 0.8559, 0.0507, 0.541], ["N", 0.8555, 0.6421, 0.273], ["O", 0.8292, 0.3178, 0.5691], ["O", 0.3228, 0.2473, 0.2868], ["Al", 0.4109, 0.0145, 0.7451], ["N", 0.5815, 0.1963, 0.6372], ["Al", 0.6371, 0.0671, 0.6771], ["N", 0.1183, 0.1241, 0.8196], ["Al", 0.0333, 0.6217, 0.6659], ["O", 0.2236, 0.714, 0.8715], ["N", 0.3209, 0.1047, 0.213], ["N", 0.9684, 0.6497, 0.5408], ["Al", 0.6855, 0.969, 0.3356], ["Al", 0.8797, 0.8865, 0.4122], ["Al", 0.0171, 0.1869, 0.5859], ["O", 0.4344, 0.0373, 0.3121], ["Al", 0.2401, 0.8619, 0.6317], ["N", 0.0811, 0.5911, 0.731], ["Al", 0.7597, 0.5678, 0.6806], ["N", 0.5521, 0.7889, 0.5054], ["N", 0.6677, 0.2826, 0.7997], ["Al", 0.5639, 0.1372, 0.8542], ["Al", 0.2858, 0.0564, 0.5366], ["Al", 0.1418, 0.5545, 0.8439], ["N", 0.7449, 0.5693, 0.8627], ["O", 0.6186, 0.1943, 0.4093], ["N", 0.2155, 0.5846, 0.5141], ["Al", 0.7797, 0.3187, 0.6387], ["N", 0.9449, 0.0568, 0.6435], ["Al", 0.7905, 0.1778, 0.5199], ["O", 0.6653, 0.5127, 0.559], ["Al", 0.543, 0.1766, 0.471], ["O", 0.476, 0.6981, 0.8055], ["N", 0.8472, 0.8038, 0.4745], ["O", 0.0822, 0.2967, 0.7328], ["Al", 0.4774, 0.6438, 0.3356], ["O", 0.3346, 0.2636, 0.6727], ["Al", 0.4104, 0.5149, 0.8107], ["Al", 0.8789, 0.8198, 0.2969], ["O", 0.3045, 0.5089, 0.3199], ["O", 0.3361, 0.8699, 0.7874], ["Al", 0.5563, 0.8238, 0.4315], ["N", 0.7433, 0.9553, 0.4025], ["N", 0.814, 0.2246, 0.6929], ["N", 0.3799, 0.1616, 0.7654], ["N", 0.2045, 0.4512, 0.8102], ["Al", 0.0173, 0.9496, 0.7899], ["Al", 0.4299, 0.1725, 0.2695], ["N", 0.4265, 0.4675, 0.4935], ["Al", 0.234, 0.1474, 0.4176], ["O", 0.3144, 0.9829, 0.6855], ["N", 0.9341, 0.7986, 0.3636], ["Al", 0.4308, 0.4509, 0.6963], ["Al", 0.5868, 0.1759, 0.3431], ["Al", 0.112, 0.4008, 0.2407], ["Al", 0.5389, 0.0575, 0.5876], ["Al", 0.8052, 0.4718, 0.5497], ["N", 0.0773, 0.2228, 0.2395], ["N", 0.1064, 0.7416, 0.4382], ["O", 0.0837, 0.3404, 0.6282], ["N", 0.0581, 0.9879, 0.2854], ["Al", 0.0274, 0.6287, 0.2671], ["N", 0.898, 0.2765, 0.4608], ["Al", 0.2769, 0.9228, 0.4292], ["N", 0.0477, 0.8125, 0.6415], ["N", 0.3417, 0.9294, 0.568], ["N", 0.8585, 0.4685, 0.3702], ["N", 0.1277, 0.2609, 0.5282], ["N", 0.5839, 0.5625, 0.325], ["Al", 0.7159, 0.6841, 0.758], ["Al", 0.7861, 0.3566, 0.4296], ["O", 0.9641, 0.5024, 0.8297], ["Al", 0.716, 0.5055, 0.3187], ["Al", 0.3136, 0.3544, 0.5485], ["O", 0.1029, 0.6993, 0.2088], ["O", 0.8121, 0.5831, 0.7491], ["H", 0.3004, 0.0151, 0.1953], ["H", 0.3351, 0.5297, 0.1972], ["H", 0.8164, 0.6161, 0.2368], ["H", 0.7556, 0.9313, 0.2536], ["H", 0.3458, 0.0536, 0.9034], ["H", 0.6736, 0.2871, 0.9332], ["H", 0.8816, 0.9506, 0.9229], ["H", 0.5766, 0.9309, 0.8828]]}, "structure_after_r2scan": {"lattice_angstrom": [[11.0, 0.0, 0.0], [-5.5, 9.526, 0.0], [0.0, 0.0, 26.232]], "sites_fractional": [["Mo", 0.1138, 0.587, 0.0535], ["S", 0.7853, 0.2537, 0.9951], ["S", 0.7824, 0.2572, 0.113], ["Mo", 0.2832, 0.9247, 0.0543], ["S", 0.9499, 0.5898, 0.9932], ["S", 0.9461, 0.5856, 0.1128], ["Mo", 0.1162, 0.0893, 0.0547], ["S", 0.7834, 0.7556, 0.995], ["S", 0.7832, 0.7556, 0.114], ["Mo", 0.2818, 0.423, 0.0535], ["S", 0.9514, 0.0903, 0.9953], ["S", 0.9493, 0.0895, 0.1143], ["Mo", 0.4514, 0.7565, 0.0535], ["S", 0.1158, 0.4225, 0.9933], ["S", 0.1149, 0.4215, 0.1132], ["Mo", 0.4479, 0.256, 0.0536], ["S", 0.1163, 0.9232, 0.9945], ["S", 0.1153, 0.9218, 0.1142], ["Mo", 0.6152, 0.591, 0.0537], ["S", 0.2804, 0.2546, 0.9942], ["S", 0.2835, 0.2576, 0.114], ["Mo", 0.7837, 0.9226, 0.0541], ["S", 0.4487, 0.59, 0.9936], ["S", 0.4489, 0.5893, 0.1132], ["Mo", 0.6156, 0.0884, 0.0535], ["S", 0.2829, 0.7569, 0.995], ["S", 0.2839, 0.7555, 0.1119], ["Mo", 0.782, 0.4229, 0.0521], ["S", 0.4486, 0.0889, 0.9944], ["S", 0.4513, 0.0918, 0.1134], ["Mo", 0.9498, 0.755, 0.054], ["S", 0.6109, 0.4264, 0.9932], ["S", 0.6163, 0.4232, 0.1125], ["Mo", 0.9508, 0.2561, 0.0539], ["S", 0.6178, 0.9227, 0.9939], ["S", 0.6169, 0.9231, 0.1135], ["N", 0.2564, 0.5417, 0.2031], ["N", 0.4384, 0.369, 0.8463], ["Al", 0.2645, 0.7092, 0.2032], ["O", 0.5024, 0.8304, 0.3312], ["Al", 0.0024, 0.6718, 0.375], ["Al", 0.4061, 0.6161, 0.5247], ["N", 0.9956, 0.242, 0.3481], ["Al", 0.1219, 0.9147, 0.331], ["Al", 0.9986, 0.778, 0.4854], ["O", 0.3117, 0.523, 0.6938], ["Al", 0.017, 0.0574, 0.5019], ["Al", 0.8995, 0.3398, 0.3241], ["Al", 0.5457, 0.404, 0.5113], ["Al", 0.0975, 0.3878, 0.482], ["N", 0.683, 0.3729, 0.4833], ["Al", 0.7741, 0.9548, 0.6062], ["Al", 0.2244, 0.6594, 0.4464], ["Al", 0.8529, 0.7657, 0.8558], ["N", 0.3963, 0.5364, 0.5886], ["Al", 0.3023, 0.1762, 0.8312], ["N", 0.3917, 0.8476, 0.4424], ["Al", 0.9566, 0.796, 0.5791], ["O", 0.392, 0.8399, 0.2383], ["Al", 0.7877, 0.4288, 0.8477], ["Al", 0.4603, 0.9009, 0.5105], ["Al", 0.2518, 0.5287, 0.63], ["Al", 0.9149, 0.1507, 0.4108], ["Al", 0.1865, 0.1415, 0.2417], ["N", 0.5973, 0.0879, 0.5167], ["Al", 0.1745, 0.4935, 0.7402], ["Al", 0.9617, 0.9062, 0.6738], ["N", 0.8184, 0.8538, 0.7944], ["N", 0.9927, 0.449, 0.2708], ["N", 0.8598, 0.5134, 0.644], ["Al", 0.7387, 0.8344, 0.5184], ["Al", 0.3569, 0.8546, 0.301], ["Al", 0.5869, 0.4311, 0.8914], ["N", 0.6242, 0.9732, 0.6201], ["Al", 0.9844, 0.6383, 0.7781], ["Al", 0.9783, 0.2236, 0.6798], ["N", 0.3576, 0.0529, 0.8647], ["O", 0.8746, 0.1612, 0.8029], ["Al", 0.1842, 0.3839, 0.3611], ["O", 0.793, 0.7546, 0.6922], ["O", 0.0815, 0.0003, 0.7238], ["Al", 0.5004, 0.8683, 0.7953], ["N", 0.1902, 0.6633, 0.6238], ["O", 0.7283, 0.1547, 0.3233], ["Al", 0.791, 0.9831, 0.837], ["Al", 0.9783, 0.1135, 0.2909], ["N", 0.7645, 0.7834, 0.5853], ["N", 0.4022, 0.2548, 0.5615], ["Al", 0.6044, 0.6018, 0.5995], ["N", 0.1996, 0.4818, 0.4231], ["N", 0.0377, 0.0831, 0.4317], ["N", 0.0439, 0.8074, 0.8174], ["Al", 0.2289, 0.8609, 0.8406], ["O", 0.237, 0.0152, 0.3797], ["N", 0.7933, 0.9396, 0.2886], ["N", 0.3216, 0.3281, 0.3866], ["N", 0.8404, 0.9063, 0.8894], ["Al", 0.2632, 0.1144, 0.7101], ["Al", 0.7516, 0.1935, 0.7626], ["Al", 0.4412, 0.3815, 0.3273], ["Al", 0.0711, 0.2523, 0.7986], ["N", 0.5319, 0.5103, 0.7576], ["N", 0.1538, 0.7615, 0.3207], ["N", 0.5838, 0.0187, 0.7431], ["N", 0.6541, 0.2984, 0.8966], ["N", 0.5804, 0.3196, 0.3079], ["N", 0.3457, 0.0987, 0.4668], ["Al", 0.5368, 0.3474, 0.7835], ["Al", 0.3774, 0.4838, 0.4281], ["N", 0.0869, 0.9489, 0.5331], ["O", 0.4898, 0.6575, 0.4047], ["Al", 0.1265, 0.6445, 0.5575], ["N", 0.5812, 0.4875, 0.6542], ["Al", 0.4858, 0.2969, 0.6278], ["N", 0.6133, 0.9902, 0.8494], ["N", 0.8572, 0.054, 0.5405], ["N", 0.8567, 0.647, 0.2715], ["O", 0.8304, 0.3252, 0.5675], ["O", 0.3258, 0.2566, 0.284], ["Al", 0.4146, 0.0191, 0.7443], ["N", 0.5862, 0.2028, 0.6367], ["Al", 0.6403, 0.0734, 0.6763], ["N", 0.122, 0.1288, 0.8191], ["Al", 0.0383, 0.6286, 0.667], ["O", 0.2257, 0.7179, 0.8712], ["N", 0.3179, 0.1021, 0.2128], ["N", 0.966, 0.6501, 0.5395], ["Al", 0.6862, 0.9726, 0.3348], ["Al", 0.881, 0.89, 0.4112], ["Al", 0.0178, 0.1903, 0.585], ["O", 0.4342, 0.0424, 0.3111], ["Al", 0.2442, 0.867, 0.63], ["N", 0.0873, 0.5982, 0.7321], ["Al", 0.7622, 0.5726, 0.6811], ["N", 0.5526, 0.7927, 0.5048], ["N", 0.671, 0.2864, 0.7994], ["Al", 0.5665, 0.1405, 0.8539], ["Al", 0.2878, 0.0606, 0.5358], ["Al", 0.1453, 0.5596, 0.8427], ["N", 0.7485, 0.5726, 0.864], ["O", 0.6201, 0.1971, 0.4077], ["N", 0.2139, 0.585, 0.5138], ["Al", 0.784, 0.3266, 0.6381], ["N", 0.9474, 0.0613, 0.6427], ["Al", 0.7926, 0.1818, 0.519], ["O", 0.6639, 0.5115, 0.5583], ["Al", 0.5441, 0.1782, 0.4693], ["O", 0.4795, 0.7031, 0.8051], ["N", 0.8482, 0.8074, 0.4736], ["O", 0.085, 0.3012, 0.7325], ["Al", 0.4772, 0.6476, 0.335], ["O", 0.3377, 0.2683, 0.6724], ["Al", 0.415, 0.5199, 0.8107], ["Al", 0.8804, 0.8242, 0.2957], ["O", 0.3036, 0.5157, 0.3198], ["O", 0.3407, 0.8765, 0.7876], ["Al", 0.557, 0.8272, 0.4306], ["N", 0.7446, 0.9594, 0.4017], ["N", 0.8169, 0.2295, 0.6923], ["N", 0.3837, 0.1662, 0.7652], ["N", 0.2086, 0.4553, 0.81], ["Al", 0.0211, 0.9542, 0.7896], ["Al", 0.4305, 0.1776, 0.2683], ["N", 0.4265, 0.4704, 0.493], ["Al", 0.2351, 0.1516, 0.4166], ["O", 0.3172, 0.987, 0.685], ["N", 0.9353, 0.802, 0.3624], ["Al", 0.4342, 0.4557, 0.6961], ["Al", 0.5881, 0.1801, 0.3415], ["Al", 0.1107, 0.4021, 0.2389], ["Al", 0.5426, 0.0638, 0.5869], ["Al", 0.8017, 0.4721, 0.5445], ["N", 0.0757, 0.2241, 0.2371], ["N", 0.1076, 0.745, 0.4375], ["O", 0.0863, 0.3449, 0.6274], ["N", 0.0594, 0.9934, 0.285], ["Al", 0.0278, 0.632, 0.2656], ["N", 0.8994, 0.2806, 0.4599], ["Al", 0.2776, 0.9263, 0.4284], ["N", 0.052, 0.8184, 0.6405], ["N", 0.3481, 0.9382, 0.5675], ["N", 0.8611, 0.4722, 0.3688], ["N", 0.1285, 0.2625, 0.5275], ["N", 0.584, 0.5669, 0.3233], ["Al", 0.7191, 0.6911, 0.7576], ["Al", 0.7872, 0.3596, 0.4278], ["O", 0.9666, 0.5065, 0.8299], ["Al", 0.7156, 0.5105, 0.3168], ["Al", 0.3139, 0.3582, 0.5484], ["O", 0.106, 0.7017, 0.2074], ["O", 0.8158, 0.5906, 0.7498], ["H", 0.2941, 0.0065, 0.1994], ["H", 0.3475, 0.5407, 0.2079], ["H", 0.817, 0.621, 0.2352], ["H", 0.7517, 0.931, 0.253], ["H", 0.3477, 0.0584, 0.9034], ["H", 0.6811, 0.2899, 0.9327], ["H", 0.8626, 0.9394, 0.9257], ["H", 0.5779, 0.9329, 0.8824]]}, "definitions": "The barrier for holes is the channel's valence edge less the insulator's, and that for electrons is the insulator's conduction edge less the channel's. By our own rule, the glass's valence edge passes over one filled level for every 20 anions, which in oxides usually puts it 0.2 to 0.7 eV under the highest, and with nitrogen can put it further. Its conduction edge passes over up to as many empty levels that are spread over fewer than ten atoms.", "run_times": ["r²SCAN and HSE06 on the channel in our DFT code, 2 runs (3 to 12 atoms): 8 to 30 s each on 16 vCPUs (AMD EPYC, Intel Xeon).", "melt, quench and vibrations of the glass with PET-MAD, 6 runs (135 atoms): 2,981 to 3,969 s each on 4 vCPUs (AMD EPYC).", "r²SCAN relaxation of the glass in our DFT code, 6 runs (135 atoms): 101 to 313 s each on 16 vCPUs (AMD EPYC, Intel Xeon).", "levels of the glass in our DFT code, once with HSE06 and twice with dielectric-dependent PBE0, 6 runs (135 atoms): 125 to 267 s each on 16 vCPUs (AMD EPYC).", "melt and quench of the film with PET-MAD, 16 runs (163 atoms): 945 to 3,179 s each on 4 vCPUs (AMD EPYC, Intel Xeon).", "relaxation of the sheet on the film with PET-MAD and D3, 16 runs (199 atoms): 350 to 1,351 s each on 4 vCPUs (AMD EPYC, Intel Xeon).", "r²SCAN+rVV10 relaxation of the stack in our DFT code, 16 runs (199 atoms): 61 to 206 s each on 16 vCPUs (AMD EPYC, Intel Xeon)."]}